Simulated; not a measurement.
{"formula": "BaBe2MnCl8", "space_group": "R-3", "property": "Bader charges", "method": {"name": "r²SCAN+U (U = 1.7 eV on Mn), with Bader's analysis of the density", "program": "our DFT code", "known_error": "In our tests on over 100 crystals, our DFT code's and VASP's mean charges of an element differed by 0.01 e in the median, and by about 0.3 e at most, in perchlorates, where our DFT code's match a calculation with all the electrons."}, "notes": ["A Bader charge is not an oxidation state: in a salt it's usually smaller, and in an alloy it also counts how the atoms share the space.", "Our own script averages the atoms' charges, and gives any maximum of the density on a bond between two like atoms of a non-metal or metalloid to those atoms.", "The remaining notes are on the crystal's structure and ground state.", "In our tests on five chlorides and bromides, the gap in r²SCAN with a U was up to 1.5 eV too narrow.", "r²SCAN+U can choose the wrong magnetic order, or give one to a crystal that really has none."], "caution": "The crystal's structure or ground state is in some doubt; see the notes after the results.", "structure": {"cell": {"a": 5.992, "c": 25.83}, "sites": [["Ba", "3a", 0, 0, 0], ["Be", "6c", 0, 0, 0.2481], ["Mn", "3b", 0, 0, 0.5], ["Cl", "6c", 0, 0, 0.3262], ["Cl", "18f", 0.0068, 0.3269, 0.7746]], "relaxed_in": "r²SCAN+U (U = 1.7 eV on Mn)", "starting_structure": "a calculated one from the Alexandria database"}, "values": {"mean_charges_e": {"Ba": 1.69, "Be": 1.72, "Mn": 1.49, "Cl": -0.83}, "mean_basin_volumes_Å3": {"Ba": 27.8, "Be": 1.8, "Mn": 11.5, "Cl": 28.1}}, "ground_state": {"method": "r²SCAN+U", "program": "our DFT code", "energy_above_hull_meV_per_atom": 24, "magnetic_order": "ferromagnetic", "kind_of_order_is_decided_in_this_method": false}, "notes_on_the_results": {"notes": ["The remaining notes are on the crystal's structure and ground state.", "The magnetic order is undecided, since the lowest states are too close to rank with confidence.", "The gap depends on the order: in r²SCAN+U and on the same k-points, another state, with opposed spins and no net moment, has a gap that is 0.14 eV wider."]}, "run_times": {"this_property": ["Our DFT code, r²SCAN+U single point with Bader charges (12 atoms, 200 k-points, spin-polarised): 27 s on 16 vCPUs (Intel Xeon)."]}}